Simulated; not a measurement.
{"formula": "C4H10N4O2", "space_group": "C2/c", "property": "Bader charges", "method": {"name": "r²SCAN+rVV10, with Bader's analysis of the density", "program": "our DFT code", "known_error": "In our tests on over 100 crystals, our DFT code's and VASP's mean charges of an element differed by 0.01 e in the median, and by about 0.3 e at most, in perchlorates, where our DFT code's match a calculation with all the electrons."}, "notes": ["Sites are numbered by element in the order of the structure's list, and are given only where an element's atoms differ by 0.05 e or more.", "A Bader charge is not an oxidation state: in a salt it's usually smaller, and in an alloy it also counts how the atoms share the space.", "Our own script averages the atoms' charges, and gives any maximum of the density on a bond between two like atoms of a non-metal or metalloid to those atoms.", "The remaining notes are on the crystal's structure and ground state.", "In a crystal of molecules, the gap in r²SCAN+rVV10 was typically 35 to 45% narrower than by G₀W₀ in our tests."], "caution": "The crystal's structure or ground state is in some doubt; see the notes after the results.", "values": {"mean_charges_e": {"C": 0.31, "H": 0.08, "O": -0.58, "N": -0.23}, "charges_of_unlike_sites_e": {"C1": 0.35, "C2": 0.28, "N1": -0.73, "N2": 0.27}, "mean_basin_volumes_Å3": {"C": 8.4, "H": 5.8, "O": 16.0, "N": 10.4}}, "structure": {"cell": {"a": 5.602, "b": 10.024, "c": 11.788, "beta": 90.81}, "sites": [["C", "8f", 0.0473, 0.079, 0.1891], ["C", "8f", 0.2738, 0.0623, 0.9026], ["H", "8f", -0.0242, 0.1651, 0.1431], ["H", "8f", 0.1303, 0.3874, 0.1653], ["H", "8f", 0.1481, 0.4648, 0.5813], ["H", "8f", 0.2418, 0.0831, 0.1893], ["H", "8f", 0.2831, 0.1256, 0.9775], ["O", "8f", 0.0488, 0.2491, 0.5991], ["N", "8f", 0.0259, 0.0418, 0.8694], ["N", "8f", 0.1282, 0.1407, 0.6328]], "relaxed_in": "r²SCAN+rVV10", "starting_structure": "a measured one from the Crystallography Open Database"}, "ground_state": {"method": "r²SCAN+rVV10", "program": "our DFT code", "energy_above_hull_meV_per_atom": 402, "magnetic_order": "none"}, "notes_on_the_results": {"notes": ["The remaining notes are on the crystal's structure and ground state.", "Its volume ends 14% smaller and its cell's c ends 12% shorter than in the measured structure from which it began. The calculation leaves out thermal and zero-point expansion.", "Another structure of this formula, a measured one (COD 4503129) in space group P-1, made of separate CH₄ON₂ and C₃H₆ON₂ groups, lies 334 meV per atom below the crystal."]}, "run_times": {"this_property": ["Our DFT code, r²SCAN+rVV10 single point with Bader charges (40 atoms, 120 k-points): 17 s on 16 vCPUs (AMD EPYC)."]}}